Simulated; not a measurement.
{"formula": "MnCr(PO4)2", "space_group": "P1", "property": "altermagnetism and spin splitting", "method": {"name": "r²SCAN+U (U = 1.7 eV on Mn and 1 eV on Cr)", "program": "dft", "known_error": "Its classing of a given order agreed with a second analysis for all 137 antiferromagnets in our tests, so it is as sure as the calculated order and structure."}, "notes": ["The remaining notes are on the crystal's structure and ground state.", "In our tests on oxides, the gap in r²SCAN with a U missed measured ones by 0.5 eV on average, and was about as often too wide as too narrow.", "r²SCAN+U can choose the wrong magnetic order, or give one to a crystal that really has none.", "With a U, an order of the d orbitals can distort a crystal far more than it really does."], "caution": "The crystal's structure or ground state is in some doubt; see the notes after the results.", "values": {"is_altermagnet": false, "largest_spin_moment_within_a_sphere_μB": 3.29}, "structure": {"cell": {"a": 8.191, "b": 8.252, "c": 8.415, "alpha": 61.4, "beta": 62.13, "gamma": 62.13}, "sites": [["Mn", "1a", 0, 0, 0], ["Mn", "1a", 0.207, 0.215, 0.215], ["Mn", "1a", 0.4902, 0.5081, 0.5018], ["Cr", "1a", 0.3485, 0.3594, 0.36], ["Cr", "1a", 0.7061, 0.7172, 0.7204], ["Cr", "1a", 0.8475, 0.8628, 0.8583], ["P", "1a", 0.0973, 0.8116, 0.4099], ["P", "1a", 0.2996, 0.6099, 0.9108], ["P", "1a", 0.4006, 0.1125, 0.8062], ["P", "1a", 0.5992, 0.9058, 0.313], ["P", "1a", 0.8075, 0.3995, 0.1053], ["P", "1a", 0.8895, 0.3194, 0.6088], ["O", "1a", 0.0222, 0.843, 0.2634], ["O", "1a", 0.0928, 0.7722, 0.9291], ["O", "1a", 0.0974, 0.3068, 0.465], ["O", "1a", 0.1679, 0.9723, 0.3666], ["O", "1a", 0.2451, 0.0401, 0.8396], ["O", "1a", 0.261, 0.6071, 0.4236], ["O", "1a", 0.2798, 0.4518, 0.1164], ["O", "1a", 0.328, 0.5458, 0.7591], ["O", "1a", 0.3653, 0.1812, 0.9572], ["O", "1a", 0.4194, 0.2686, 0.6003], ["O", "1a", 0.4385, 0.112, 0.2978], ["O", "1a", 0.4571, 0.6787, 0.8769], ["O", "1a", 0.5257, 0.7519, 0.3451], ["O", "1a", 0.6018, 0.4102, 0.2504], ["O", "1a", 0.6069, 0.9534, 0.7895], ["O", "1a", 0.6632, 0.8633, 0.4732], ["O", "1a", 0.7396, 0.3699, 0.5208], ["O", "1a", 0.7524, 0.9271, 0.1089], ["O", "1a", 0.7914, 0.608, 0.9514], ["O", "1a", 0.837, 0.4683, 0.6933], ["O", "1a", 0.8642, 0.2426, 0.0275], ["O", "1a", 0.8987, 0.1111, 0.7564], ["O", "1a", 0.9474, 0.7917, 0.6155], ["O", "1a", 0.9601, 0.3629, 0.1823]], "relaxed_in": "r²SCAN+U (U = 1.7 eV on Mn and 1 eV on Cr)", "starting_structure": "a calculated one from the Alexandria database"}, "ground_state": {"method": "r²SCAN+U", "program": "dft", "energy_above_hull_meV_per_atom": 79, "magnetic_order": "antiferromagnetic"}, "notes_on_the_results": {"notes": ["In the calculated order, spins are opposed in all of the Cr2–Cr3 pairs at 2.83 Å and in all of the Cr1–Mn2 pairs at 2.87 Å. An element's sites are numbered as they come in the structure. The real crystal's pattern can be another.", "It isn't an altermagnet, since a translation takes one spin's atoms to the other's, which makes the two spins' bands the same at every k-point. None of the orders that were searched is one.", "The remaining notes are on the crystal's structure and ground state.", "The crystal's relaxation began in space group R3 with 36 atoms in the primitive cell, and didn't keep that symmetry.", "Another structure of this formula, one from the Materials Project in space group P2_1/m, lies 53 meV per atom below the crystal."]}}